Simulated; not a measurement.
{"formula": "Co2B2O5", "space_group": "P-1", "property": "relaxed structure and formation energy", "method": {"name": "r²SCAN+U (U = 2.3 eV on Co)", "program": "dft", "known_error": "On oxides and halides with a U in our tests, it missed measured formation enthalpies by 0.03 eV per atom and volumes by 1% on average. Its competing phases and elements may have used any of our builds. Put on one zero, their energies agreed within 0.13 meV per atom in nine of ten, but about one magnetic run in fifty ended in another state."}, "notes": ["A learned potential took the relaxation's first steps, and DFT finished it. No distortion of lower symmetry was looked for, except any that an order of spins or orbitals brings, so the crystal may be unstable against one.", "The hull is built from a list of measured and predicted phases of these elements, in the same method. Most of those were relaxed by a learned potential and then loosely by DFT, which in a few left the potential's cell as it was.", "The energies of the metals with a U, and of O₂, F₂ and Cl₂, each have a shift that is fitted to measured formation enthalpies.", "A label such as Co1 counts that element's sites, in the structure's order.", "The formation energy is relative to Co's fitted energy, α-rhombohedral B and O₂'s fitted energy.", "Our list of phases has no other structure of this formula, so none was compared.", "Its gap is called direct or indirect in the zone of the magnetic cell, which is twice as large as the crystal's primitive cell and folds its bands.", "In our tests on oxides, the gap in r²SCAN with a U missed measured ones by 0.5 eV on average, and was about as often too wide as too narrow.", "r²SCAN+U can choose the wrong magnetic order, or give one to a crystal that really has none."], "caution": "Some of these results are doubtful; see the notes after them.", "values": {"formation_energy_eV_per_atom": -2.066, "energy_above_hull_meV_per_atom": 24, "band_gap_eV": 3.36, "gap_is_direct": false, "least_direct_gap_eV": 3.39, "density_g_per_cm3": 4.16, "volume_Å3_per_atom": 9.74, "magnetic_order": "antiferromagnetic", "kind_of_order_is_decided_in_this_method": true, "net_moment_μB_per_formula_unit": 0.0, "dimensions_of_bonding": 3, "is_polar": false, "nearest_neighbours_Å": {"B–O": 1.34, "Co–O": 2.0}, "neighbours": {"Co1 and Co2": "6 O at 2.00 to 2.27 Å [CoO₆ octahedron, uneven bonds, angles 62 to 110°]", "B1 and B2": "3 O at 1.34 to 1.42 Å", "O1": "2 B at 1.41 and 1.42 Å (135° apart) and 1 Co at 2.17 Å", "O2, O3 and O5": "1 B at 1.35 to 1.37 Å and 3 Co at 2.04 to 2.27 Å", "O4": "1 B at 1.34 Å and 2 Co at 2.00 and 2.04 Å"}, "shortest_distances_of_other_pairs_Å": {"Co–Co": 3.13}, "lowest_mixture_of_other_formulas": [{"formula": "Co4B6O13", "space_group": "I-43m", "share_of_atoms": 0.852, "formation_energy_eV_per_atom": -2.239, "structure_is_from": "the Materials Project"}, {"formula": "CoO", "space_group": "P6_3mc", "share_of_atoms": 0.148, "formation_energy_eV_per_atom": -1.233, "structure_is_from": "the Materials Project"}], "energy_above_that_mixture_meV_per_atom": 24}, "measured": ["Measured at an unlisted temperature: a = 3.169 Å, b = 6.153 Å, c = 9.273 Å, α = 104.25°, β = 90.82° and γ = 92.10° (Rowsell et al., Journal of Solid State Chemistry, 2003; COD 1511001). The relaxed volume is 0.1% larger. In the measured cell, the relaxed fractional coordinates put every atom within 0.04 Å of its measured place.", "The measured magnetic order is antiferromagnetic, down to 4.2 K, by magnetisation and heat capacity, on a single crystal (Kazak et al., JETP Letters, 2021).", "The measured Néel temperature is 45 K, by magnetisation and heat capacity, on a single crystal (Kazak et al., JETP Letters, 2021).", "A real order can be non-collinear, or repeat over a longer distance than any of the few arrangements that are calculated.", "Measured: volume 9.05 Å³/atom (diffraction).", "Measured: volume 9.73 Å³/atom (diffraction)."], "structure": {"cell": {"a": 3.173, "b": 6.168, "c": 9.256, "alpha": 104.41, "beta": 90.57, "gamma": 92.02}, "sites": [["Co", "2i", 0.2284, 0.2175, 0.3593], ["Co", "2i", 0.2633, 0.6278, 0.8996], ["B", "2i", 0.1652, 0.1176, 0.8296], ["B", "2i", 0.1994, 0.6823, 0.354], ["O", "2i", 0.0617, 0.8618, 0.2992], ["O", "2i", 0.2416, 0.4783, 0.2558], ["O", "2i", 0.238, 0.3011, 0.945], ["O", "2i", 0.271, 0.7209, 0.5017], ["O", "2i", 0.2834, 0.9057, 0.8173]], "relaxed_in": "r²SCAN+U (U = 2.3 eV on Co)", "before_relaxation": {"source": "a measured one from the Crystallography Open Database", "space_group": "P-1", "cell": {"a": 3.169, "b": 6.153, "c": 9.273, "alpha": 104.25, "beta": 90.82, "gamma": 92.1}, "sites": [["Co", "2i", 0.2299, 0.2124, 0.359], ["Co", "2i", 0.2655, 0.6284, 0.8983], ["B", "2i", 0.1666, 0.1202, 0.8308], ["B", "2i", 0.1983, 0.6811, 0.3553], ["O", "2i", 0.0593, 0.8599, 0.2984], ["O", "2i", 0.2376, 0.4761, 0.2584], ["O", "2i", 0.24, 0.3049, 0.9462], ["O", "2i", 0.2721, 0.7244, 0.5027], ["O", "2i", 0.2822, 0.9078, 0.8192]]}}, "notes_on_the_results": {"notes": ["Through its 6 O, Co1 shares edges with 4 Co and 1 B, and corners with 5 B. Through its 6 O, Co2 shares edges with 6 Co, and corners with 6 B. Through its 3 O, B1 shares an edge with 1 Co, and corners with 5 Co and 1 B (B–O–B 135°). Through its 3 O, B2 shares corners with 6 Co and 1 B (B–O–B 135°).", "The CoO in the mixture lies 4 meV per atom below its usual form, which is in space group Fm-3m (COD 1533087).", "The relaxed crystal is itself among the listed phases, one from the Materials Project, and the Materials Project or the COD lists a sample in its space group.", "Occupations of the d shells' natural orbitals, out of 1 for each spin, with U = 2.3 eV on Co: Co1, majority 1.00 × 4, 0.99 and minority 1.00 × 2, 0.11, 0.09, 0.04; Co2, majority 1.00 × 4, 0.99 and minority 0.99 × 2, 0.11, 0.10, 0.03.", "The electrons with a U may settle in several states, and this is the lowest that a search found in this cell."]}, "run_times": {"relaxation_and_ground_state": ["r²SCAN+U single point, 3 runs (18 atoms, 48 k-points): from 14 s (light settings) to 32 s (spin-polarised) on 4 vCPUs (AMD EPYC), summing to 74 s.", "r²SCAN+U single point, 44 runs (spin-polarised): from 6 s (18 atoms, 48 k-points, light settings) to 43 s (36 atoms, 120 k-points) on 16 vCPUs (AMD EPYC), summing to 8.8 min.", "r²SCAN+U search for the lowest filling of the orbitals (18 atoms, 20 k-points, spin-polarised, light settings): 2.3 min on 4 vCPUs (AMD EPYC).", "r²SCAN+U search for the lowest filling of the orbitals (36 atoms, 12 k-points, spin-polarised, light settings): 18 s on 16 vCPUs (AMD EPYC).", "r²SCAN+U relaxation (18 atoms, 48 k-points, spin-polarised, 6 steps): 16 s on 16 vCPUs (AMD EPYC).", "r²SCAN+U single point with band energies, 2 runs (36 atoms, 120 k-points, spin-polarised): 42 s (bands at 30 k-points) and 71 s (bands at 130 k-points) on 16 vCPUs (AMD EPYC).", "Together these used 3.3 vCPU-hours."]}}